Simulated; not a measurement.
{"formula": "Fe6Ge5", "space_group": "C2/m", "property": "magnetic ground state among collinear orders", "method": {"name": "r²SCAN", "program": "dft", "known_error": "On metals of V to Ni other than oxides and halides in our tests, it told rightly whether a magnet has a net moment or is an antiferromagnet in 82 of 96, made strong magnets' net moments 14% too large on average, and gave moments to 13 of 22 that have no magnetic order."}, "notes": ["The moments are spins alone, and a site's is that within a sphere whose radius is about 0.4 of its atom's shortest bond.", "A label such as Fe1 counts that element's sites, in the structure's order.", "Moments that are too large can reverse the polarisation's sign, as they do in iron.", "r²SCAN puts the magnetic metals Cr, Fe and Co too low in energy beside many of their compounds, so one that has been made can seem unstable, most of all where that element is among its competing phases.", "In our tests r²SCAN made most magnetic metals' net moments too large, a few by over half. A weak moment can be several times too large, and even a large one may not be real."], "caution": "Some of these results are doubtful; see the notes after them.", "structure": {"cell": {"a": 9.849, "b": 7.941, "c": 7.773, "beta": 107.6}, "sites": [["Fe", "4e", 0.25, 0.25, 0], ["Fe", "4g", 0, 0.2514, 0], ["Fe", "4i", 0.0635, 0, 0.7728], ["Fe", "4i", 0.387, 0, 0.5199], ["Fe", "8j", 0.1988, 0.247, 0.3231], ["Ge", "4i", 0.1386, 0, 0.5018], ["Ge", "4i", 0.151, 0, 0.1109], ["Ge", "4i", 0.346, 0, 0.885], ["Ge", "8j", 0.0602, 0.3024, 0.7123]], "relaxed_in": "r²SCAN", "starting_structure": "a calculated one from the Materials Project"}, "values": {"magnetic_order": "ferromagnetic", "kind_of_order_is_decided_in_this_method": true, "net_moment_μB_per_formula_unit": 12.62, "magnetisation_T": 1.02, "site_moments_μB": {"Fe1": 2.2, "Fe2": 2.33, "Fe3": 1.87, "Fe4": 2.37, "Fe5": 2.51, "Ge1": -0.09, "Ge2": -0.09, "Ge3": -0.09, "Ge4": -0.11}, "spin_polarisation_at_fermi_level_percent": -28, "list_of_orders": [{"order": "parallel spins", "energy_meV_per_magnetic_atom": 0}, {"order": "spins opposed in none of the Fe4–Fe4 pairs at 2.34 Å, all of the Fe4–Fe5 pairs at 2.62 Å, none of the Fe2–Fe5 pairs at 2.68 Å and none of the Fe2–Fe3 pairs at 2.86 Å", "energy_meV_per_magnetic_atom": 37}, {"order": "spins opposed in none of the Fe4–Fe4 pairs at 2.34 Å, none of the Fe4–Fe5 pairs at 2.62 Å, none of the Fe2–Fe5 pairs at 2.68 Å and all of the Fe2–Fe3 pairs at 2.86 Å", "energy_meV_per_magnetic_atom": 44}, {"order": "spins opposed in all of the Fe4–Fe4 pairs at 2.34 Å, none of the Fe4–Fe5 pairs at 2.62 Å, none of the Fe2–Fe5 pairs at 2.68 Å and none of the Fe2–Fe3 pairs at 2.86 Å", "energy_meV_per_magnetic_atom": 69}]}, "ground_state": {"method": "r²SCAN", "program": "dft", "energy_above_hull_meV_per_atom": 103}, "notes_on_the_results": {"notes": ["By their coarse meshes of k-points, the list's energies can be several meV off.", "The polarisation is averaged over about 0.1 eV, and is negative since it favours the minority spin.", "This is the lowest state found from 39 collinear starts. The list's distances and energies, per Fe, are from rougher runs with fewer k-points, on the structure relaxed from parallel spins. With the two compared states relaxed and with the full k-points, the best other state lies 21 meV per Fe higher. The list leaves out further states, from +52 up."]}}